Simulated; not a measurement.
{"formula": "K2NaAg3(CN)6", "space_group": "P-31m", "property": "band gap", "method": {"name": "HSE06, without phonons or spin–orbit coupling, but for the values that name the coupling", "program": "dft", "known_error": "In our tests on 80 compounds of Cu or Ag, HSE06 missed the measured gap by 0.35 eV on average, and was usually too narrow."}, "structure": {"cell": {"a": 6.883, "c": 8.684}, "sites": [["K", "2c", "1/3", "2/3", 0], ["Na", "1a", 0, 0, 0], ["Ag", "3g", 0.5, 0, 0.5], ["C", "6k", 0.3642, 0, 0.2908], ["N", "6k", 0.2942, 0, 0.169]], "relaxed_in": "r²SCAN", "starting_structure": "a measured one from the Crystallography Open Database"}, "values": {"band_gap_eV": 3.67, "gap_type": "direct", "valence_top_at": "Γ", "conduction_bottom_at": "Γ", "least_direct_gap_eV": 3.67, "band_gap_with_spin_orbit_eV": 3.63}, "ground_state": {"method": "r²SCAN", "program": "dft", "energy_above_hull_meV_per_atom": 208, "band_gap_eV": 2.82, "magnetic_order": "none"}, "notes_on_the_results": {"notes": ["The gap with spin–orbit coupling is HSE06's, less the 0.04 eV that the coupling takes from the gap in r²SCAN on this structure."]}, "run_times": {"this_property": ["HSE06 single point (18 atoms, 24 k-points): 15 s on 16 vCPUs (AMD EPYC).", "r²SCAN+SOC single point with band energies (18 atoms, 24 k-points, with a search for the band edges over many further k-points): 15 s on 16 vCPUs (AMD EPYC).", "Together these used 8.0 vCPU-minutes.", "Of these, the runs added for a study of the band edges with spin–orbit coupling (methods run: r²SCAN+SOC) used 4.0 vCPU-minutes.", "A calculation may also rest on runs that weren't added for it."]}}